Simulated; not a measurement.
{"formula": "AgMnVO4", "space_group": "Pnma", "property": "phonon spectrum", "method": {"name": "harmonic phonons by finite displacements in r²SCAN+U", "program": "The DFT code for the forces and phonopy 4.13 for the interpolation, with our own scripts for the force constants and sums", "known_error": "In our tests of r²SCAN on magnetic insulators, mostly with a U, the highest optical frequency at Γ, without any longitudinal shift, was typically 1% from the measured one and at worst 35% (17 crystals), and the entropy, which lacks the spins' part, up to 22% too low (4)."}, "notes": ["The force constants are from frozen waves at 8 distinct wavevectors, on a superlattice that is at least 10 Å across.", "Its magnetic state has less symmetry than its space group, as has any distortion that comes with it, which can split modes, and where it makes two kinds of one named point, the softer is listed.", "The LO–TO splitting is from Born charges and ε∞ found by perturbation theory with PBEsol+U, on the crystal as relaxed in PBEsol+U, with a U of 3.9 eV on Mn and 2.4 eV on V, so the longitudinal modes and the highest frequency are less sure than the rest.", "The optical frequencies at Γ are without the shift of the longitudinal modes.", "The sums over the modes are given whether or not the crystal survives to each temperature, and leave out anharmonicity, thermal expansion and the spins' part.", "An instability between the calculated wavevectors could be missed, as could a weak one to a uniform strain.", "The Debye temperature is that of a Debye spectrum with the same mean frequency, and can lie far from the usual one, which rests on the sound waves.", "The dispersion's lines are in the reciprocal axes of the conventional cell, and run from Γ up to the wave that doubles the primitive cell. A point with * is interpolated, which is least sure for the lowest branches, and can make a real mode imaginary. At ζ = 0 the longitudinal modes have their shift for that direction.", "Wavevectors q are in the reciprocal axes of the conventional cell.", "The remaining notes are on the crystal's structure and ground state.", "In our tests on oxides, the gap in r²SCAN with a U missed measured ones by 0.5 eV on average, and was about as often too wide as too narrow.", "r²SCAN+U can choose the wrong magnetic order, or give one to a crystal that really has none."], "values": {"has_imaginary_modes": false, "highest_frequency_cm-1": 882, "optical_frequencies_at_gamma_cm-1": [47, 56, 56, 58, 58, 61, 62, 69, 73, 83, 83, 85, 86, 88, 99, 117, 125, 132, 133, 139, 147, 149, 156, 161, 164, 181, 181, 187, 197, 200, 201, 209, 212, 216, 220, 223, 226, 233, 238, 263, 269, 271, 273, 275, 289, 309, 324, 328, 332, 342, 347, 347, 354, 357, 358, 359, 371, 375, 394, 396, 400, 404, 421, 428, 432, 683, 696, 705, 724, 726, 740, 742, 777, 792, 811, 818, 827, 835, 838, 855, 866], "highest_longitudinal_frequency_at_gamma_cm-1": 882, "frequencies_at_zone_boundary_cm-1": {"q = (0, 0, 1/2)": [34, 34, 54, 54, 59, 59, 60, 60, 67, 67, 85, 85, 90, 90, 108, 108, 115, 115, 127, 127, 128, 128, 141, 141, 150, 150, 172, 172, 172, 172, 186, 186, 205, 205, 218, 218, 218, 219, 227, 227, 238, 238, 259, 259, 259, 259, 267, 267, 319, 319, 328, 328, 328, 328, 350, 350, 360, 360, 366, 366, 393, 393, 410, 411, 415, 415, 424, 424, 699, 699, 715, 715, 761, 761, 785, 785, 814, 814, 816, 816, 842, 842, 870, 870], "q = (1/2, 0, 1/2)": [36, 36, 56, 56, 59, 59, 60, 60, 67, 67, 82, 82, 91, 91, 107, 107, 110, 110, 128, 128, 133, 133, 138, 138, 140, 140, 167, 167, 180, 180, 187, 187, 195, 195, 222, 222, 232, 232, 233, 233, 235, 235, 259, 259, 259, 259, 271, 271, 307, 307, 318, 318, 330, 330, 355, 355, 358, 358, 371, 371, 400, 400, 405, 405, 421, 421, 424, 424, 697, 697, 705, 705, 769, 769, 786, 786, 814, 814, 816, 816, 842, 842, 870, 870], "q = (1/2, 0, 0)": [37, 37, 44, 44, 57, 57, 58, 58, 62, 62, 64, 64, 87, 87, 95, 95, 103, 103, 120, 120, 135, 135, 143, 143, 155, 155, 160, 160, 170, 170, 176, 176, 209, 209, 214, 214, 226, 226, 230, 230, 241, 241, 264, 264, 280, 280, 286, 286, 316, 316, 326, 326, 348, 348, 349, 349, 364, 364, 366, 366, 383, 383, 397, 397, 413, 413, 432, 432, 696, 696, 723, 723, 742, 742, 780, 780, 799, 799, 829, 829, 832, 832, 871, 871], "q = (0, 1/2, 0)": [47, 47, 50, 51, 60, 60, 75, 75, 82, 82, 92, 92, 93, 93, 101, 101, 116, 116, 121, 121, 121, 121, 128, 128, 152, 152, 154, 154, 178, 178, 178, 178, 196, 196, 224, 224, 229, 229, 233, 233, 236, 236, 245, 245, 271, 271, 278, 278, 326, 326, 330, 330, 335, 335, 342, 342, 350, 350, 372, 372, 386, 386, 409, 409, 419, 419, 422, 422, 689, 689, 714, 714, 731, 731, 747, 747, 827, 827, 830, 830, 856, 856, 876, 876], "q = (0, 1/2, 1/2)": [50, 50, 58, 58, 73, 74, 78, 78, 87, 87, 88, 88, 100, 100, 100, 100, 118, 118, 125, 125, 135, 135, 145, 145, 146, 146, 154, 154, 165, 165, 186, 186, 203, 203, 212, 212, 216, 216, 220, 220, 232, 232, 234, 234, 266, 266, 277, 277, 319, 319, 331, 331, 348, 348, 356, 357, 362, 362, 367, 367, 383, 383, 404, 405, 415, 415, 415, 415, 697, 698, 705, 705, 762, 762, 777, 777, 825, 825, 829, 829, 844, 845, 865, 865], "q = (1/2, 1/2, 0)": [55, 55, 55, 55, 64, 64, 64, 64, 89, 89, 89, 89, 94, 94, 94, 94, 109, 109, 109, 109, 131, 131, 131, 131, 165, 165, 165, 165, 192, 192, 192, 192, 199, 199, 200, 200, 212, 212, 212, 212, 248, 248, 248, 248, 276, 276, 276, 276, 327, 327, 327, 327, 339, 339, 339, 339, 360, 360, 360, 360, 398, 398, 399, 399, 421, 421, 421, 421, 707, 707, 708, 708, 736, 736, 736, 736, 830, 830, 830, 830, 864, 864, 864, 864], "q = (1/2, 1/2, 1/2)": [55, 55, 55, 55, 76, 76, 76, 76, 88, 88, 88, 88, 95, 95, 95, 95, 118, 118, 118, 118, 136, 136, 136, 136, 152, 152, 152, 152, 184, 184, 184, 184, 204, 204, 204, 204, 227, 227, 227, 227, 235, 235, 235, 235, 262, 262, 262, 262, 324, 324, 324, 324, 344, 344, 344, 344, 371, 371, 372, 372, 398, 398, 399, 399, 414, 414, 415, 415, 699, 699, 699, 699, 770, 770, 770, 770, 825, 825, 825, 825, 858, 858, 858, 858]}, "dispersion_cm-1": {"(ζ, 0, 0)": {"ζ = 0": [0, 0, 0, 47, 56, 56, 58, 58, 61, 62, 69, 74, 83, 83, 85, 88, 91, 99, 117, 125, 133, 139, 147, 149, 153, 156, 161, 164, 181, 181, 187, 197, 200, 201, 209, 212, 216, 223, 226, 226, 233, 253, 263, 269, 271, 273, 289, 296, 309, 326, 328, 332, 342, 347, 347, 357, 358, 358, 359, 371, 375, 394, 396, 400, 404, 421, 432, 433, 683, 705, 724, 726, 739, 740, 777, 779, 792, 811, 818, 827, 835, 838, 866, 873], "ζ = 1/4*": [21, 23, 43, 45, 56, 57, 58, 58, 62, 62, 64, 68, 84, 86, 88, 89, 101, 103, 114, 120, 135, 141, 145, 152, 153, 154, 156, 164, 177, 178, 180, 181, 198, 207, 214, 216, 224, 227, 227, 228, 232, 250, 266, 267, 268, 278, 289, 292, 311, 321, 327, 332, 339, 347, 348, 356, 359, 360, 369, 369, 372, 392, 395, 399, 407, 419, 432, 433, 687, 703, 723, 725, 741, 741, 778, 780, 794, 806, 823, 829, 833, 836, 868, 873], "ζ = 1/2": [37, 37, 44, 44, 57, 57, 58, 58, 62, 62, 64, 64, 87, 87, 95, 95, 103, 103, 120, 120, 135, 135, 143, 143, 155, 155, 160, 160, 170, 170, 176, 176, 209, 209, 214, 214, 226, 226, 230, 230, 241, 241, 264, 264, 280, 280, 286, 286, 316, 316, 326, 326, 348, 348, 349, 349, 364, 364, 366, 366, 383, 383, 397, 397, 413, 413, 432, 432, 696, 696, 723, 723, 742, 742, 780, 780, 799, 799, 829, 829, 832, 832, 871, 871]}, "(0, ζ, 0)": {"ζ = 0": [0, 0, 0, 47, 56, 56, 58, 58, 61, 69, 73, 76, 83, 85, 86, 88, 88, 99, 117, 125, 132, 133, 139, 147, 149, 156, 161, 172, 181, 181, 187, 197, 200, 201, 209, 212, 220, 223, 226, 233, 238, 238, 263, 269, 271, 273, 275, 292, 309, 324, 328, 332, 345, 347, 347, 354, 357, 358, 359, 371, 375, 396, 400, 403, 404, 421, 428, 432, 683, 696, 705, 724, 726, 740, 742, 777, 811, 818, 827, 835, 838, 855, 866, 882], "ζ = 1/4*": [27, 29, 53, 55, 57, 63, 67, 68, 73, 77, 78, 81, 87, 87, 89, 94, 97, 110, 115, 121, 125, 128, 131, 139, 150, 161, 161, 163, 178, 179, 185, 196, 197, 202, 209, 211, 222, 229, 232, 232, 237, 238, 253, 265, 268, 273, 274, 287, 318, 324, 324, 333, 340, 344, 346, 348, 353, 354, 370, 372, 373, 395, 402, 405, 414, 420, 426, 427, 685, 694, 708, 721, 727, 738, 740, 764, 818, 827, 828, 833, 841, 863, 865, 881], "ζ = 1/2": [47, 47, 50, 51, 60, 60, 75, 75, 82, 82, 92, 92, 93, 93, 101, 101, 116, 116, 121, 121, 121, 121, 128, 128, 152, 152, 154, 154, 178, 178, 178, 178, 196, 196, 224, 224, 229, 229, 233, 233, 236, 236, 245, 245, 271, 271, 278, 278, 326, 326, 330, 330, 335, 335, 342, 342, 350, 350, 372, 372, 386, 386, 409, 409, 419, 419, 422, 422, 689, 689, 714, 714, 731, 731, 747, 747, 827, 827, 830, 830, 856, 856, 876, 876]}, "(0, 0, ζ)": {"ζ = 0": [0, 0, 0, 47, 56, 56, 58, 59, 61, 62, 69, 73, 83, 83, 85, 86, 88, 99, 117, 125, 132, 134, 139, 147, 156, 161, 164, 178, 181, 181, 187, 197, 200, 201, 209, 216, 219, 220, 223, 226, 233, 238, 269, 271, 273, 275, 283, 289, 309, 324, 328, 332, 342, 347, 347, 354, 357, 358, 362, 375, 381, 394, 396, 400, 404, 421, 428, 439, 683, 696, 711, 724, 726, 742, 777, 792, 793, 811, 818, 827, 835, 855, 866, 875], "ζ = 1/4*": [27, 38, 40, 55, 56, 57, 59, 60, 67, 67, 76, 77, 84, 84, 91, 91, 105, 116, 117, 127, 131, 134, 137, 148, 155, 158, 158, 170, 176, 185, 189, 198, 199, 200, 205, 209, 220, 221, 225, 231, 237, 242, 260, 267, 267, 269, 275, 277, 314, 322, 326, 328, 334, 344, 345, 352, 358, 360, 370, 373, 375, 395, 405, 406, 411, 417, 423, 435, 694, 698, 701, 731, 744, 750, 780, 790, 799, 812, 818, 829, 832, 849, 868, 873], "ζ = 1/2": [34, 34, 54, 54, 59, 59, 60, 60, 67, 67, 85, 85, 90, 90, 108, 108, 115, 115, 127, 127, 128, 128, 141, 141, 150, 150, 172, 172, 172, 172, 186, 186, 205, 205, 218, 218, 218, 219, 227, 227, 238, 238, 259, 259, 259, 259, 267, 267, 319, 319, 328, 328, 328, 328, 350, 350, 360, 360, 366, 366, 393, 393, 410, 411, 415, 415, 424, 424, 699, 699, 715, 715, 761, 761, 785, 785, 814, 814, 816, 816, 842, 842, 870, 870]}}, "density_of_states": {"bin_width_cm-1": 50, "percent_of_modes": [2, 16, 11, 9, 12, 6, 8, 9, 7, 0, 0, 0, 0, 2, 4, 3, 7, 3]}, "mean_frequency_cm-1": 324, "mean_frequency_by_element_cm-1": {"Ag": 85, "Mn": 167, "V": 396, "O": 406}, "debye_temperature_of_the_mean_frequency_K": 622, "widest_gap_cm-1": 244, "branch_groups": [{"branches": 48, "range_cm-1": [0, 296], "kinetic_energy_percent": {"O": 38, "Ag": 25, "Mn": 23, "V": 13}}, {"branches": 20, "range_cm-1": [307, 439], "kinetic_energy_percent": {"O": 88}}, {"branches": 16, "range_cm-1": [683, 882], "kinetic_energy_percent": {"O": 75, "V": 25}}], "zero_point_energy_meV_per_atom": 60.3, "vibrational_free_energy_meV_per_atom": {"50 K": 60, "100 K": 57, "200 K": 44, "298 K": 22, "600 K": -81, "1000 K": -274}, "vibrational_entropy_J_per_K_mol_atoms": {"50 K": 2.8, "100 K": 8.0, "200 K": 17.5, "298 K": 24.8, "600 K": 39.9, "1000 K": 52.1}, "isochoric_heat_capacity_J_per_K_mol_atoms": {"50 K": 5.0, "100 K": 10.5, "200 K": 16.7, "298 K": 19.7, "600 K": 23.2, "1000 K": 24.3}, "isochoric_specific_heat_at_298_K_J_per_g_K": 0.497, "mean_on_site_force_constant_N_per_m": {"Ag": 62, "Mn": 116, "V": 708, "O": 210}, "rms_displacement_along_one_axis_at_298_K_Å": {"Ag": 0.123, "Mn": 0.11, "V": 0.078, "O": 0.105}, "rms_displacement_along_one_axis_at_0_K_Å": {"Ag": 0.047, "Mn": 0.05, "V": 0.039, "O": 0.062}, "rms_displacement_by_axis_at_298_K_Å": {"Ag": {"a": 0.144, "b": 0.118, "c": 0.104}, "Mn": {"a": 0.108, "b": 0.113, "c": 0.107}, "V": {"a": 0.075, "b": 0.084, "c": 0.075}, "O": {"a": 0.108, "b": 0.106, "c": 0.101}}}, "structure": {"cell": {"a": 9.572, "b": 6.827, "c": 5.363}, "sites": [["Ag", "4c", 0.15, 0.25, 0.4983], ["Mn", "4a", 0, 0, 0], ["V", "4c", 0.3219, 0.25, 0.0198], ["O", "4c", 0.1383, 0.25, 0.0575], ["O", "4c", 0.3814, 0.25, 0.713], ["O", "8d", 0.1153, 0.552, 0.6757]], "relaxed_in": "r²SCAN+U (U = 1.7 eV on Mn and 1 eV on V)", "starting_structure": "a calculated one from the Materials Project"}, "ground_state": {"method": "r²SCAN+U", "program": "dft", "energy_above_hull_meV_per_atom": 11, "magnetic_order": "antiferromagnetic"}, "notes_on_the_results": {"notes": ["The zone's boundary is listed only where a wave doubles the cell. The softest mode there has 49% of its kinetic energy on Ag, 33% on Mn and 12% on O, and moves the atoms mostly along b.", "The forces are those of its calculated antiferromagnetic order at 0 K."]}, "run_times": {"this_property": ["r²SCAN+U single point, 211 runs (spin-polarised): from 83 s (56 atoms, 48 k-points) to 9.8 min (112 atoms, 24 k-points) on 16 vCPUs (AMD EPYC), summing to 16 h.", "PBEsol+U single point, 2 runs (56 atoms, spin-polarised): 2.2 min (16 k-points) and 4.8 min (60 k-points) on 4 vCPUs (Intel Xeon Platinum 8488C).", "PBEsol+U relaxation (56 atoms, 16 k-points, spin-polarised, 6 steps): 6 s on one H100 GPU.", "PBEsol+U single point with band energies (56 atoms, 60 k-points, bands at 41 k-points, spin-polarised): 7 s on one H100 GPU.", "PBEsol+U single point with band energies (56 atoms, 60 k-points, bands at 21 k-points, spin-polarised): 2.4 min on 16 vCPUs (Intel Xeon).", "PBEsol+U single point with band energies (56 atoms, 60 k-points, bands at 7 k-points, spin-polarised): 3.5 min on 4 vCPUs (Intel Xeon 6975P-C).", "PBEsol+U DFPT permittivity and Born charges with their ground state (56 atoms, 24 k-points, 96-point k-mesh for the field's response in a reduced basis, spin-polarised): 14 min on 32 vCPUs (AMD EPYC).", "phonopy, phonon spectrum and thermal properties from given force constants (28 atoms): 6 s on 4 vCPUs (AMD EPYC).", "phonopy, phonon density of states from given force constants (28 atoms): 2 s on 4 vCPUs (AMD EPYC).", "phonopy, phonon dispersion from given force constants (28 atoms): 2 s on 4 vCPUs (AMD EPYC).", "Together these used 269 vCPU-hours and 13 s of an H100."]}}